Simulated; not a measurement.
{"formula": "Nb6Zn7", "space_group": "R-3m", "property": "optical response and colour of a metal", "method": {"name": "r²SCAN", "program": "dft", "known_error": "In our tests on 21 metals, its reflectance near 633 nm missed the measured one by 4 percentage points in the median, but by 19 to 28 in copper, TiN and AuAl₂, and in an earlier test by 38 in VN."}, "notes": ["The spectrum is that of independent particles, without local fields or spin–orbit coupling. The free electrons' damping isn't calculated, but taken as 0.1 eV. The transitions between bands are smeared by 0.1 eV, and their lifetimes, which would smooth peaks and dips, are left out.", "A reflectance is a flat surface's at normal incidence, and the colour is that of its mirror reflection in daylight. They and ε are means over polarisations. The film is free-standing and has that mean ε, and the sunlight is AM1.5G. The sphere is far smaller than the wavelength, and a value for a range is a mean over photon energy.", "The lowest plasmon is taken as the first energy at which ε₁ rises through zero with an ε₂ under 2, or under 5 if that zero is sharp. The strongest peak of energy loss can lie far higher. Over 8 eV ε₁ often grazes zero, so the plasmon can be many eV wide, and another zero could have counted. Its energy hasn't been tested against measurement."], "structure": {"cell": {"a": 5.049, "c": 27.27}, "sites": [["Nb", "6c", 0, 0, 0.1648], ["Nb", "6c", 0, 0, 0.3508], ["Nb", "6c", 0, 0, 0.4554], ["Zn", "3a", 0, 0, 0], ["Zn", "18h", 0.1641, 0.8359, 0.7419]], "relaxed_in": "r²SCAN", "starting_structure": "a calculated one from the Materials Project"}, "values": {"unscreened_plasma_energy_of_free_electrons_eV": 2.4, "least_unscreened_plasma_energy_over_polarisations_eV": 2.18, "polarisation_of_plasmon_and_onset": "along c", "lowest_plasmon_eV": 17.6, "interband_onset_eV": null, "reflectance_percent": {"450 nm": 52, "550 nm": 58, "633 nm": 57, "650 nm": 57}, "permittivity_at_633_nm": {"ε1": -0.22, "ε2": 26}, "interband_ε2": {"0.5 eV": 79, "0.75 eV": 53, "1 eV": 49, "1.25 eV": 38, "1.5 eV": 32, "2 eV": 26, "3 eV": 16, "5 eV": 8.7}, "plasmonic_quality_−ε1/ε2_at_633_nm": 0.01, "colour_CIELAB": {"L*": 80, "a*": 0, "b*": 5, "C*": 5}, "sunlight_absorbed_by_an_opaque_piece_percent": 40, "daylight_through_a_10_nm_film_percent": 20, "width_of_hyperbolic_range_eV": 0.0, "absorption_of_a_small_sphere_in_water_um2_per_um3": {"400 to 700 nm": 13, "700 to 1350 nm": 4.1}, "mean_interband_ε2_from_800_to_2500_nm": 48}, "ground_state": {"method": "r²SCAN", "program": "dft", "energy_above_hull_meV_per_atom": 0, "magnetic_order": "none"}, "notes_on_the_results": {"notes": ["The free electrons' plasma energy is 2.40 eV (2.2 across c and 2.8 along c). The plasmon is given for light polarised along c, where the crystal conducts best. That polarisation's ε₁ first rises through zero at 0.17 eV, but with an ε₂ of 309 that is too damped to count as a plasmon. The lowest zero that is sharp, or has little loss, is the plasmon at 17.60 eV.", "Up to 8 eV, the mean ε₂ of the transitions between bands has a local peak of 11 at 6.8 eV. For light polarised along c, the ε₂ of the transitions between bands is already over 1 at 0.3 eV, the lowest energy that is looked at, so no onset is given. A clear window, in which it stays under 1 just above the plasmon, is looked for only where the plasmon lies under 5 eV.", "At 633 nm, by axis, ε is 2.7 + 22i across c and −6.0 + 33i along c. Depending on the polarisation, it reflects 54% across c and 64% along c, a contrast of 11 points by the unrounded values.", "The absorption of a small sphere of it in water has no strong, clear peak between 0.5 and 5 eV, but rises to 59 μm² per μm³ by 5 eV. The sphere's plasmon needs ε₁ near −3.5 and a small ε₂.", "From 5.63 eV to 6.65 eV, ε₁ is negative for one polarisation and positive for another, and that is the widest of several such stretches. But to count as hyperbolic it has to be larger in size than ε₂ in both, and no such range is 0.05 eV wide. Within that stretch it comes nearest at 6.18 eV, where ε is 1.2 + 8.3i across c and −1.1 + 7.2i along c."]}, "run_times": {"this_property": ["r²SCAN single point with independent-particle optics (13 atoms, 338 k-points, 91 empty bands): 33 min on 16 vCPUs (Intel Xeon)."]}}